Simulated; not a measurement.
{"formula": "BaAl(BO3)F2", "space_group": "P-62c", "property": "Pockels effect", "method": {"name": "r²SCAN perturbation theory for χ⁽²⁾, the Raman tensors, the Born charges and the vibrations at Γ, in a clamped cell at 0 K and at low optical frequency", "program": "The DFT code, with our own scripts for combining those by Veithen, Gonze and Ghosez's formula", "known_error": "In our tests on ten bulk crystals with gaps over 1.5 eV in r²SCAN, a main entry was typically 16% from the measured one and 0.6 to 1.3 times it, but three or four times off against films of AlN and GaN, and other entries were rougher."}, "notes": ["r is in Voigt's notation, with x along a and z along c. Symmetry gives the entries that aren't listed, and all change sign in the inverted crystal.", "Each largest value is over all polarisations of the light and directions of the field. The field's sense, which isn't given, is the one that makes r positive, and its parts' signs follow that.", "A field E changes the refractive index n by −n³rE/2.", "The remaining notes are on the crystal's structure and ground state.", "The gap in r²SCAN is typically 20 to 30% too narrow, by our tests."], "structure": {"cell": {"a": 4.887, "c": 9.372}, "sites": [["Ba", "2a", 0, 0, 0], ["Al", "2c", "1/3", "2/3", 0.25], ["B", "2d", "2/3", "1/3", 0.25], ["O", "6h", 0.3829, 0.0555, 0.25], ["F", "4f", "1/3", "2/3", 0.0538]], "relaxed_in": "r²SCAN", "starting_structure": "a calculated one from the Materials Project"}, "values": {"largest_r_pm_per_V": 1.18, "largest_n3r_pm_per_V": 5.26, "largest_n3r_over_the_permittivity_along_the_field_pm_per_V": 0.6, "of_the_largest_r": {"light_polarised": "along a", "field": "along a", "electrons_part_pm_per_V": 0.55, "ions_part_pm_per_V": 0.63, "clamped_permittivity_along_the_field": 8.72, "vibrations_that_give_most": [{"frequency_cm-1": 122, "part_pm_per_V": 0.63, "kinetic_energy": "46% on Ba, 21% on O, 18% on F and 11% on Al"}]}, "r_pm_per_V": {"r11": -1.18}, "electrons_parts_pm_per_V": {"r11": -0.55}, "ions_parts_pm_per_V": {"r11": -0.63}, "refractive_indices_for_light_polarised": {"across c": 1.647, "along c": 1.608}}, "ground_state": {"method": "r²SCAN", "program": "dft", "energy_above_hull_meV_per_atom": 0, "magnetic_order": "none"}, "notes_on_the_results": {"notes": ["The electrons' response keeps r²SCAN's own gap, which is about 7.2 eV on its k-mesh, though a mesh can miss the band edges. The cell is clamped, as above its acoustic resonances, so the part that a piezoelectric strain adds is left out.", "The product n³r is largest for about the same light and field as r.", "The ratio of n³r to the clamped permittivity along the field is largest for about the same light and field as r."]}, "run_times": {"this_property": ["r²SCAN DFPT Raman tensors and χ⁽²⁾ with their ground state (16 atoms, 32 k-points, further k-points of its own for the field's response): 25 s on 16 vCPUs (AMD EPYC).", "r²SCAN DFPT Γ-point phonons, permittivity and Born charges with their ground state (16 atoms, 75 k-points, further k-points of its own for the field's response): 27 s on 16 vCPUs (AMD EPYC).", "Together these used 14 vCPU-minutes."]}}